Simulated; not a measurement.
{"formula": "Dy3CoGaSe7", "space_group": "P6_3", "property": "refractive index and optical absorption", "method": {"name": "r²SCAN by independent particles, moved to HSE06's gap, without excitons, local fields, phonons or spin–orbit coupling", "program": "our DFT code", "known_error": "We have no test on magnets or with 4f electrons held in the core, and in our tests on 54 other crystals with direct gaps over 1.2 eV, it missed the refractive index measured below the gap by 3% on average."}, "notes": ["HSE06 can open a false gap in a magnetic chalcogenide, pnictide or intermetallic compound of V, Cr, Fe, Co or Ni that is really a metal, or make a real gap far too wide: in one of our tests three times the measured one.", "The onsets share the error of HSE06's gap. In our tests on 44 magnetic insulators of 3d metals, HSE06 missed the measured gap, mostly an edge of absorption, by 0.7 eV on average, and was usually too wide.", "The remaining notes are on the crystal's structure and ground state.", "Dy is calculated as trivalent, with its 4f electrons held in the core, so their moment and levels are left out. Its PAW file is pslibrary's, regenerated with an added f projector that was set by agreement with VASP.", "r²SCAN can choose the wrong magnetic order, or give one to a crystal that really has none."], "caution": "Some of these results are doubtful; see the notes after them.", "structure": {"cell": {"a": 10.004, "c": 6.445}, "sites": [["Dy", "6c", 0.1577, 0.3764, 0], ["Co", "2a", 0, 0, 0.331], ["Ga", "2b", "1/3", "2/3", 0.4226], ["Se", "2b", "1/3", "2/3", 0.7919], ["Se", "6c", 0.085, 0.5651, 0.2653], ["Se", "6c", 0.1053, 0.2383, 0.5927]], "relaxed_in": "r²SCAN", "starting_structure": "a calculated one from the Materials Project"}, "values": {"refractive_index_at_long_wavelengths": 2.66, "electronic_permittivity": 7.06, "refractive_index_at_589_nm": 2.88, "refractive_index_at_589_nm_by_polarisation": {"across c": 2.83, "along c": 2.99}, "birefringence_at_long_wavelengths": 0.076, "birefringence_at_589_nm": 0.191, "abbe_number": null, "onset_of_direct_absorption_at_1_per_μm_eV": 2.3, "onset_above_band_gap_eV": 0.0, "onset_of_direct_absorption_at_10_per_μm_eV": 3.26, "direct_absorption_at_589_nm_per_μm": 0, "efficiency_of_an_ideal_solar_cell_0.5_μm_thick_by_direct_absorption_percent": 16.0}, "ground_state": {"method": "r²SCAN", "program": "our DFT code", "energy_above_hull_meV_per_atom": 42, "magnetic_order_without_4f_moments": "antiferromagnetic"}, "notes_on_the_results": {"notes": ["Every transition is moved up by 1.37 eV, which makes the least direct gap 2.30 eV, as in HSE06. That is also its band gap.", "The transition across r²SCAN's least direct gap is weak: its Kane energy 2|p|²/m is 0.11 eV, as a mean over polarisations (0.15 across c and 0.03 along c). That is summed over the 2 transitions within about 0.03 eV of the lowest. The first transition at that point whose mean Kane energy is 1 eV or more lies 2.02 eV higher.", "Some polarisation reaches 1 per μm at 2.30 eV, and at 2.39 eV all of them do, a spread of 0.09 eV. By axis, it is first reached at 2.31 eV across c and 2.30 eV along c.", "Up to 9 eV, the mean ε₂, smoothed by 0.1 eV, has peaks of 1.3 at 2.5 eV, 2.5 at 3.4 eV and 11 at 6.1 eV.", "The mean index rises by 0.0576 from 656 to 486 nm, for an Abbe number of 32.8, which doesn't count, since the crystal absorbs at or near those wavelengths.", "Sunlight (AM1.5G) offers 9.0 mA/cm² above the band gap of 2.30 eV, of which a film 500 nm thick on a mirror, with no reflection at its front, absorbs 8.7. With only the radiative loss of a perfect absorber with that gap, a film's efficiency would be 16.0%. That is as uncertain as the absorption near the edge.", "The shift exceeds the gap that it corrects, so the strength of the absorption near the edge is uncertain. Where that absorption is strong, the index is uncertain too, even at long wavelengths. In a magnet one shift for all transitions is crude, and those within an ion's own shell, which colour many such crystals, are missing. Its magnetic order, with its orbitals, has less symmetry than the given structure, and so adds to any difference between polarisations. Domains, or warmth, would average that part out. The 4f electrons of Dy are held in the core, so every transition from or to them is missing, and the real crystal can absorb light below these onsets.", "The order of its spins splits polarisations that the given structure makes alike, so the spread of the onsets is unsure, and the birefringence may owe something to that order.", "The remaining notes are on the crystal's structure and ground state.", "In its magnetic order, a distortion shifts atoms by up to 0.06 Å, which is averaged out in the structure that is given.", "Without a U, the gap in r²SCAN of a compound with moments on an open d shell can be several times too narrow."]}, "run_times": {"this_property": ["Our DFT code, HSE06 single point with band energies, 2 runs (48 atoms, 4 k-points, bands at 3 k-points, spin-polarised): 83 min to 4.2 h each on 32 vCPUs (AMD EPYC).", "Our DFT code, PBEsol+U single point, 2 runs (48 atoms, 4 k-points, spin-polarised): 26 to 62 s each on 16 vCPUs (AMD EPYC).", "Our DFT code, PBEsol+U search for the lowest filling of the orbitals (48 atoms, 4 k-points, spin-polarised, light settings): 8.4 min on 16 vCPUs (AMD EPYC).", "Our DFT code, r²SCAN single point with independent-particle optics (48 atoms, 48 k-points, 635 bands, k·p interpolation between the k-points, spin-polarised): 8.0 min on 32 vCPUs (AMD EPYC).", "Our DFT code, r²SCAN single point with independent-particle optics (48 atoms, 48 k-points, 1 k-point for the optics, 149 empty bands, spin-polarised): 64 min on 16 vCPUs (AMD EPYC).", "Together these used 202 vCPU-hours."]}}